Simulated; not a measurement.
{"formula": "KCuPO4", "space_group": "Cmce", "property": "electronic permittivity and Born charges", "method": {"name": "HSE06 perturbation theory, with the ions held, on the structure from r²SCAN, in its magnetic order", "program": "dft", "known_error": "In our tests of HSE06 on 15 magnetic insulators, beside four in which it gave no value or didn't finish, the electronic permittivity was typically 6% from the measured one, and no crystal's mean error was much over 10%, except in two compounds of Eu, whose values were 20 and 51% too high."}, "notes": ["The indices and the reflectance, at normal incidence, hold well below the gap and above the vibrations, and the polarisability is by Clausius and Mossotti's relation. A single permittivity is a mean over directions, and the single index and the reflectance follow from the mean electronic permittivity. The principal indices are listed lowest first, and the birefringence is their spread.", "Tensors have x along a and y in the plane of a and b, and a Born tensor is that of the atom at its site's listed position, with a row for each direction of the field. An element's sites are numbered in the structure's order.", "The structure's stability wasn't tested in HSE06.", "The remaining notes are on the crystal's structure and ground state.", "r²SCAN can choose the wrong magnetic order, or give one to a crystal that really has none."], "caution": "The crystal's structure or ground state is in some doubt; see the notes after the results.", "values": {"electronic_permittivity": 2.6, "refractive_index": 1.61, "principal_refractive_indices": [1.59, 1.592, 1.655], "birefringence": 0.066, "reflectance_below_the_gap": 0.055, "electronic_polarisability_Å3_per_formula_unit": 8.46, "electronic_permittivity_tensor": [[2.74, 0, 0], [0, 2.54, 0], [0, 0, 2.53]], "born_charges_e": [{"site": "K", "mean": 1.24, "tensor": [[1.14, 0, 0], [0, 1.2, -0.04], [0, 0.09, 1.37]]}, {"site": "Cu", "mean": 1.78, "tensor": [[2.24, -0.8, 0.07], [-0.86, 1.57, 0.28], [0.13, 0.24, 1.51]]}, {"site": "P", "mean": 3.35, "tensor": [[3.45, 0, 0], [0, 3.44, 0.39], [0, -0.37, 3.17]]}, {"site": "O1", "mean": -1.57, "tensor": [[-1.15, 0, 0], [0, -1.33, 0.21], [0, 0.36, -2.22]]}, {"site": "O2", "mean": -1.62, "tensor": [[-1.84, 0, 0], [0, -1.68, -0.81], [0, -0.42, -1.35]]}, {"site": "O3", "mean": -1.59, "tensor": [[-1.92, -0.67, 0.35], [-0.59, -1.6, 0.21], [0.34, 0.32, -1.24]]}]}, "structure": {"cell": {"a": 7.022, "b": 6.51, "c": 17.834}, "sites": [["K", "8f", 0, 0.0137, 0.1715], ["Cu", "8c", 0.25, 0.25, 0], ["P", "8f", 0, 0.015, 0.3941], ["O", "8f", 0, 0.0969, 0.3156], ["O", "8f", 0, 0.1952, 0.4547], ["O", "16g", 0.1817, 0.1137, 0.5908]], "relaxed_in": "r²SCAN", "starting_structure": "a calculated one from the Materials Cloud three-dimensional crystals database, as copied in the data set Massive Atomic Diversity"}, "ground_state": {"method": "r²SCAN", "program": "dft", "energy_above_hull_meV_per_atom": 0, "magnetic_order": "antiferromagnetic"}, "notes_on_the_results": {"notes": ["The remaining notes are on the crystal's structure and ground state.", "Without a U, the gap in r²SCAN of a compound with moments on an open d shell can be several times too narrow."]}, "run_times": {"this_property": ["HSE06 single point (28 atoms, 15 k-points, spin-polarised): 42 s on 16 vCPUs (AMD EPYC).", "HSE06 DFPT permittivity and Born charges with their ground state (28 atoms, 15 k-points, further k-points of its own for the field's response, spin-polarised): 7.3 min on 32 vCPUs (AMD EPYC).", "Together these used 4.1 vCPU-hours."]}}